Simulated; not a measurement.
{"formula": "La2MgMoO6", "space_group": "P-1", "property": "dielectric response", "method": {"name": "r²SCAN+U (U = 2.7 eV on Mo) finite displacements for the vibrations and the Born charges, by forces and Berry phases, and HSE06 perturbation theory for the electronic permittivity, at 0 K, in its magnetic order", "program": "dft", "known_error": "In our tests of this method on magnetic insulators in which HSE06 gave a value, most of them with a U, the electronic permittivity was typically 5% from the measured one (12 crystals, whose mean errors reached 10%), and the static one typically 7% (15, many measured at room temperature, whose mean errors reached 21%), but no tested crystal had a moment on a 4d or 5d metal."}, "notes": ["Perturbation theory here doesn't take r²SCAN with spin, so the electronic permittivity is HSE06's, on the same structure.", "The indices and the reflectance, at normal incidence, hold well below the gap and above the vibrations, and the polarisability is by Clausius and Mossotti's relation. A single permittivity is a mean over directions, and the single index and the reflectance follow from the mean electronic permittivity. The principal indices are listed lowest first, and the birefringence is their spread.", "Tensors have x along a and y in the plane of a and b, and a Born tensor is that of the atom at its site's listed position, with a row for each direction of the field. An element's sites are numbered in the structure's order.", "The listed frequencies are harmonic, at Γ and transverse, with each degenerate set given once. Stability away from Γ wasn't calculated.", "The remaining notes are on the crystal's structure and ground state.", "The gap in r²SCAN+U may be too narrow, but a U on Mo or W can also open a gap in a crystal that is really a metal.", "r²SCAN+U can choose the wrong magnetic order, or give one to a crystal that really has none."], "caution": "The crystal's structure or ground state is in some doubt; see the notes after the results.", "values": {"static_permittivity": 25.8, "electronic_permittivity": 4.62, "ionic_permittivity": 21.2, "refractive_index": 2.15, "principal_refractive_indices": [2.122, 2.144, 2.185], "birefringence": 0.064, "reflectance_below_the_gap": 0.133, "electronic_polarisability_Å3_per_formula_unit": 16.6, "static_permittivity_tensor": [[33.3, 1.3, -4.6], [1.3, 22.9, -1.2], [-4.6, -1.2, 21.2]], "electronic_permittivity_tensor": [[4.55, -0.07, -0.07], [-0.07, 4.62, 0.06], [-0.07, 0.06, 4.7]], "born_charges_e": [{"site": "La", "mean": 4.29, "tensor": [[4.24, -0.07, -0.03], [-0.06, 4.17, 0.61], [0.04, 0.12, 4.46]]}, {"site": "Mg", "mean": 2.42, "tensor": [[2.37, -0.02, -0.06], [-0.02, 2.52, -0.14], [-0.09, 0.09, 2.36]]}, {"site": "Mo", "mean": 4.34, "tensor": [[3.62, -0.24, -0.53], [-0.28, 4.72, -0.69], [-0.61, 0.28, 4.67]]}, {"site": "O1", "mean": -2.57, "tensor": [[-2.67, -0.04, 0.54], [0.03, -2.12, -0.09], [0.53, -0.16, -2.93]]}, {"site": "O2", "mean": -2.6, "tensor": [[-1.9, 0.05, 0.07], [0.03, -3.54, -0.03], [0.06, -0.03, -2.36]]}, {"site": "O3", "mean": -2.5, "tensor": [[-2.67, 0.19, -0.29], [0.16, -2.13, -0.07], [-0.28, -0.12, -2.68]]}], "infrared_active_frequencies_cm-1": [113, 160, 182, 232, 262, 293, 313, 336, 361, 378, 386, 400, 538, 546, 588], "permittivity_that_each_adds": [7.86, 2.97, 2.48, 0.22, 0.67, 1.62, 1.91, 0.08, 1.84, 0.24, 0.26, 0.05, 0.33, 0.38, 0.27], "other_optical_frequencies_cm-1": [98, 103, 131, 158, 173, 314, 354, 358, 428, 526, 538, 717], "highest_polar_longitudinal_frequency_cm-1": 707}, "structure": {"cell": {"a": 5.607, "b": 5.604, "c": 5.598, "alpha": 90.17, "beta": 118.8, "gamma": 119.79}, "sites": [["La", "2i", 0.4898, 0.7377, 0.2357], ["Mg", "1a", 0, 0, 0], ["Mo", "1g", 0, 0.5, 0.5], ["O", "2i", 0.0138, 0.6993, 0.8088], ["O", "2i", 0.0888, 0.8392, 0.3488], ["O", "2i", 0.4966, 0.3063, 0.1987]], "relaxed_in": "r²SCAN+U (U = 2.7 eV on Mo)", "starting_structure": "a calculated one from the Alexandria database"}, "ground_state": {"method": "r²SCAN+U", "program": "dft", "energy_above_hull_meV_per_atom": 0, "magnetic_order": "antiferromagnetic"}, "notes_on_the_results": {"notes": ["Of the 21.2 that the ions add to the mean permittivity, 7.86 comes from the vibration at 113 cm⁻¹ (kinetic energy 45% O, 37% La and 16% Mo), 2.97 from that at 160 cm⁻¹ (42% La, 28% O and 27% Mo) and 2.48 from that at 182 cm⁻¹ (42% La, 28% Mo and 24% O). The polar vibrations' mean frequency, weighted by what each adds and taken over inverse squares, is 155 cm⁻¹.", "The lowest optical vibration's kinetic energy is 66% La and 34% O, and the highest one's 100% O.", "The structure's symmetry forbids piezoelectricity.", "For comparison, the crystal was relaxed again and calculated wholly in PBEsol, with a U of 4.38 eV on Mo. Its volume there is 1.6% smaller. Its gap on the k-mesh is then 1.63 eV. That gives a mean electronic permittivity of 5.25 and a static one of 25.7, with the lowest vibration at 92 cm⁻¹. That relaxation, and any run in PBEsol with phonons or Berry phases, count in this record's times, but not in its values.", "The remaining notes are on the crystal's structure and ground state.", "Learned potentials relaxed some other structures of this formula and put them higher, and DFT didn't calculate them, so one may still be lower."]}, "run_times": {"this_property": ["r²SCAN+U finite-difference Γ-point phonons with their ground state (20 atoms, 60 k-points, spin-polarised): 9.3 min on 16 vCPUs (AMD EPYC).", "r²SCAN+U single point with Berry-phase polarisation, 31 runs (20 atoms, 120 k-points, spin-polarised): 20 to 55 s each on 16 vCPUs (AMD EPYC), summing to 24 min.", "HSE06 single point (20 atoms, 24 k-points, spin-polarised): 7.9 min on 16 vCPUs (AMD EPYC).", "HSE06 DFPT permittivity and Born charges with their ground state (20 atoms, 24 k-points, further k-points of its own for the field's response, spin-polarised): 5.9 min on 32 vCPUs (AMD EPYC).", "PBEsol+U single point, 4 runs (20 atoms, spin-polarised): from 10 s (24 k-points, light settings) to 16 s (36 k-points) on 4 vCPUs (AMD EPYC), summing to 53 s.", "PBEsol+U single point (20 atoms, 150 k-points, spin-polarised): 15 s on 16 vCPUs (AMD EPYC).", "PBEsol+U search for the lowest filling of the orbitals, 2 runs (20 atoms, 12 k-points, spin-polarised, light settings): 9 to 54 s each on 4 vCPUs (AMD EPYC).", "PBEsol+U relaxation (20 atoms, 36 k-points, spin-polarised, 9 steps): 22 s on 16 vCPUs (AMD EPYC).", "PBEsol+U single point with band energies, 2 runs (20 atoms, 150 k-points, spin-polarised): 19 s (bands at 66 k-points) and 33 s (bands at 142 k-points) on 16 vCPUs (AMD EPYC).", "PBEsol+U DFPT Γ-point phonons, permittivity and Born charges with their ground state (20 atoms, 64 k-points, further k-points of its own for the field's response, spin-polarised): 2.5 min on 16 vCPUs (AMD EPYC).", "Together these used 15 vCPU-hours."]}}